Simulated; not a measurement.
{"formula": "Cs2CaPuBr6", "space_group": "Fm-3m", "property": "electric field gradients and quadrupole couplings", "method": {"name": "r²SCAN+U (U = 1 eV on Pu)", "program": "dft", "known_error": "In our tests on 74 crystals, none a known magnet or with a U, 83 quadrupole couplings lay typically 10% from the measured ones, but small ones can be far off, and in four salts with nearly degenerate d orbitals Fe's Mössbauer splittings were mostly 1.6 to 3 times too large."}, "notes": ["The gradients are for atoms at rest. Vzz is the tensor's principal value of largest size. A coupling is the size of eQVzz/h, for the isotope's tabulated quadrupole moment Q (Stone, IAEA, INDC(NDS)-0833, 2021).", "Spin–orbit coupling is left out, which can move the gradients at and beside Pu. In our tests it moved some heavy elements' by next to nothing, and Bi's in Bi₂Se₃ by over half.", "The gradients are those of the magnetic state, whose order, uneven filling of the orbitals or slight distortion can give a site a gradient or an asymmetry that the structure's symmetry forbids. Where it makes a site's atoms differ, the largest is given. An NQR line leaves out the hyperfine field of that order, which would split it.", "The remaining notes are on the crystal's structure and ground state.", "In our tests, r²SCAN+U put plutonium's dihalides, Pu₂Cl₅ and Pu₂Br₅ 40 to 110 meV per atom below mixtures of the metal and the trihalide. That is doubtful, since a study of the phase diagram of Pu and PuCl₃ found no lower chloride (Los Alamos report LADC-5728).", "The ground state's two gaps alone don't show whether spin–orbit coupling has inverted the bands.", "With spin–orbit coupling a gap in r²SCAN+U is usually too narrow, unless the bands are inverted, so it needn't be nearer the real one than the gap without.", "r²SCAN+U can choose the wrong magnetic order, or give one to a crystal that really has none."], "caution": "The crystal's structure or ground state is in some doubt; see the notes after the results.", "structure": {"cell": {"a": 11.656}, "sites": [["Cs", "8c", 0.25, 0.25, 0.25], ["Ca", "4a", 0, 0, 0], ["Pu", "4b", 0.5, 0.5, 0.5], ["Br", "24e", 0.2447, 0, 0]], "relaxed_in": "r²SCAN+U (U = 1 eV on Pu)", "starting_structure": "a calculated one from the Alexandria database"}, "values": {"sites": {"Cs": {"Vzz_1e21_V_per_m2": -0.02, "asymmetry": 0.0, "isotope": "133Cs", "quadrupole_coupling_size_MHz": 0.0016, "highest_NQR_line_MHz": 0.0004}, "Ca": {"Vzz_1e21_V_per_m2": -0.046, "asymmetry": 0.0, "isotope": "43Ca", "quadrupole_coupling_size_MHz": 0.045, "highest_NQR_line_MHz": 0.01}, "Pu": {"Vzz_1e21_V_per_m2": null}, "Br": {"Vzz_1e21_V_per_m2": 7.03, "asymmetry": 0.05, "Vzz_axis": "along ⟨100⟩ (along its bonds to Ca and Pu)", "isotope": "79Br", "quadrupole_coupling_size_MHz": 52.5, "highest_NQR_line_MHz": 26.3}}}, "ground_state": {"method": "r²SCAN+U", "program": "dft", "energy_above_hull_meV_per_atom": 4, "magnetic_order": "ferromagnetic", "kind_of_order_is_decided_in_this_method": false}, "notes_on_the_results": {"notes": ["In 10²¹ V/m², Vzz comes out as +0.78 (asymmetry 0.00) at Pu. That isn't given as a value, since the f shell may be partly filled, and this calculation can't be relied on for which of its orbitals are filled.", "Among the atoms of Br, Vzz lies along 3 different directions.", "By Löwdin's projections, Br's p orbital along the axis of Vzz holds 1.77 electrons, and the two across it 1.84 each on average. These counts move charge from anions to cations, so they compare only between sites with like neighbours, and to about 0.03 electron. In our tests an imbalance of under 0.2 electron followed the gradient poorly.", "The remaining notes are on the crystal's structure and ground state.", "The lowest calculated mixture of competing phases rests on the fitted energy of Pu, with which that metal's compounds can be off by 1 eV for each of its atoms. Alloys and other metal-rich compounds of Pu are left out in r²SCAN+U, and one of them might lower the mixture.", "The ground state's moments on plutonium are the spins alone, without the orbital moments that spin–orbit coupling brings. The real moments on plutonium, and their order, may be quite different, or they may vanish.", "The magnetic order is undecided, since the lowest states are too close to rank with confidence. The spins lie 8.2 Å or more apart and hardly couple, so they would be paramagnetic at all but the lowest temperatures.", "The gap depends on the order: in r²SCAN+U and on the same k-points, another state, with opposed spins and no net moment, has a gap that is 0.06 eV wider.", "An order of the f orbitals strains the crystal by up to 0.3% and shifts atoms by up to 0.03 Å, which is averaged out in the structure that is given.", "The electrons with a U may settle in several states, and this is the lowest that a search found in this cell."]}, "run_times": {"this_property": ["r²SCAN+U single point with electric field gradients (10 atoms, 128 k-points, spin-polarised): 2.0 min on 4 vCPUs (Intel Xeon).", "r²SCAN+U single point (10 atoms, 128 k-points, spin-polarised): 94 s on 4 vCPUs (Intel Xeon).", "Together these used 14 vCPU-minutes."]}}